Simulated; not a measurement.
{"formula": "C13H14ClNO7S", "space_group": "P-1", "property": "relaxed structure and formation energy", "method": {"name": "r²SCAN+rVV10", "program": "dft", "known_error": "On molecular and organic crystals with hydrogen in our tests, none with a Hubbard U, it put 14 formation energies 0.1 eV per atom below their measured enthalpies, and made volumes 5% too small, on average. Its competing phases and elements may have used any of our builds. Put on one zero, their energies agreed within 0.13 meV per atom in nine of ten, but about one magnetic run in fifty ended in another state."}, "notes": ["The hull is built from a list of measured and predicted phases of these elements, in the same method. Most of those were relaxed by a learned potential and then loosely by DFT, which in a few left the potential's cell as it was.", "The formation energy leaves out zero-point energy, which matters with so much hydrogen.", "The cohesive energy is relative to free atoms, and not to free molecules.", "An organic compound can lie far above the hull and still keep, since its bonds change only over high barriers.", "The groups are judged by their atoms' distances, and leave out bonds to metals.", "A label such as C1 counts that element's sites, in the structure's order.", "The formation energy is relative to graphite, H₂ molecules, O₂ molecules, N₂ molecules, orthorhombic S₈ and Cl₂ molecules.", "Our list of phases has no other structure of this formula, so none was compared.", "In a crystal of molecules, the gap in r²SCAN+rVV10 was typically 35 to 45% narrower than by G₀W₀ in our tests."], "values": {"formation_energy_eV_per_atom": -0.38, "energy_above_hull_meV_per_atom": 280, "cohesive_energy_eV_per_atom": 4.76, "band_gap_eV": 4.33, "gap_is_direct": true, "least_direct_gap_eV": 4.33, "density_g_per_cm3": 1.61, "volume_Å3_per_atom": 10.16, "magnetic_order": "none", "covalent_groups_of_non_metals_per_formula_unit": {"C13H14ClNO7S": 1}, "dimensions_of_bonding": 0, "is_polar": false, "nearest_neighbours_Å": {"C–H": 1.08, "C–O": 1.21, "C–N": 1.29, "C–C": 1.39, "O–S": 1.44, "C–Cl": 1.73}, "neighbours": {"C1": "2 C at 1.39 Å (122° apart) and 1 Cl at 1.73 Å", "C2, C3, C4 and C10": "1 H at 1.08 Å and 2 C at 1.39 Å (C–C–C 119°)", "C5 and C8": "2 O at 1.21 to 1.32 Å (126° apart) and 1 C at 1.53 Å", "C6": "3 H (2 at 1.09 and 1 at 1.10 Å) and 1 C at 1.48 Å", "C7 and C13": "3 H at 1.08 to 1.09 Å and 1 O at 1.45 Å", "C9": "2 C at 1.39 Å (122° apart) and 1 S at 1.76 Å", "C11": "1 H at 1.09 Å, 1 O at 1.42 Å and 2 C at 1.53 Å", "C12": "1 N at 1.29 Å, 1 O at 1.34 Å and 1 C at 1.48 Å", "H1, H2, H3, H4, H5, H6, H7, H8, H9, H10, H11, H12, H13 and H14": "1 C at 1.08 to 1.10 Å", "O1 and O2": "1 C at 1.21 Å", "O3, O4 and O5": "2 C at 1.32 to 1.45 Å (115 to 117° apart)", "O6 and O7": "1 S at 1.44 Å", "N": "1 C at 1.29 Å and 1 S at 1.65 Å (C–N–S 120°)", "S": "2 O at 1.44 Å (118° apart), 1 N at 1.65 Å and 1 C at 1.76 Å", "Cl": "1 C at 1.73 Å"}, "lowest_mixture_of_other_formulas": [{"formula": "H2O", "space_group": "R-3", "share_of_atoms": 0.405, "formation_energy_eV_per_atom": -1.067, "structure_is_from": "the Materials Project"}, {"formula": "C", "share_of_atoms": 0.324}, {"formula": "NH4Cl", "space_group": "P-43m", "share_of_atoms": 0.162, "formation_energy_eV_per_atom": -0.706, "structure_is_from": "the Materials Project"}, {"formula": "CO2", "space_group": "Pa-3", "share_of_atoms": 0.081, "formation_energy_eV_per_atom": -1.384, "structure_is_from": "the Materials Project"}, {"formula": "S", "share_of_atoms": 0.027}], "energy_above_that_mixture_meV_per_atom": 280}, "structure": {"cell": {"a": 7.84, "b": 8.537, "c": 11.649, "alpha": 92.28, "beta": 105.22, "gamma": 89.62}, "sites": [["C", "2i", 0.009, 0.2113, 0.4478], ["C", "2i", 0.0246, 0.0974, 0.3628], ["C", "2i", 0.1238, 0.9899, 0.6953], ["C", "2i", 0.1484, 0.7627, 0.5207], ["C", "2i", 0.203, 0.3742, 0.9069], ["C", "2i", 0.2107, 0.8644, 0.0399], ["C", "2i", 0.2274, 0.5926, 0.7976], ["C", "2i", 0.2618, 0.3417, 0.1286], ["C", "2i", 0.2829, 0.9613, 0.6666], ["C", "2i", 0.2965, 0.8504, 0.5787], ["C", "2i", 0.2991, 0.2793, 0.0127], ["C", "2i", 0.3069, 0.0161, 0.0653], ["C", "2i", 0.3442, 0.5247, 0.2876], ["H", "2i", 0.0906, 0.6257, 0.7888], ["H", "2i", 0.1502, 0.0768, 0.3426], ["H", "2i", 0.1152, 0.0808, 0.7611], ["H", "2i", 0.1239, 0.8589, 0.95], ["H", "2i", 0.1533, 0.6765, 0.451], ["H", "2i", 0.1285, 0.854, 0.1021], ["H", "2i", 0.2387, 0.5209, 0.7207], ["H", "2i", 0.2104, 0.5696, 0.2745], ["H", "2i", 0.3021, 0.766, 0.0541], ["H", "2i", 0.3127, 0.695, 0.8099], ["H", "2i", 0.3677, 0.4323, 0.3517], ["H", "2i", 0.4199, 0.8352, 0.5541], ["H", "2i", 0.4406, 0.285, 0.0208], ["H", "2i", 0.4408, 0.6185, 0.3138], ["O", "2i", 0.0649, 0.3347, 0.838], ["O", "2i", 0.1502, 0.2864, 0.1694], ["O", "2i", 0.2329, 0.1238, 0.9876], ["O", "2i", 0.293, 0.5034, 0.9033], ["O", "2i", 0.3665, 0.4613, 0.1753], ["O", "2i", 0.4092, 0.9215, 0.3311], ["O", "2i", 0.4175, 0.2104, 0.7942], ["N", "2i", 0.4433, 0.0559, 0.1501], ["S", "2i", 0.4725, 0.0671, 0.7445], ["Cl", "2i", 0.193, 0.3234, 0.5187]], "relaxed_in": "r²SCAN+rVV10", "before_relaxation": {"source": "a measured one from the Crystallography Open Database", "space_group": "P-1", "cell": {"a": 8.051, "b": 8.774, "c": 11.745, "alpha": 91.89, "beta": 105.77, "gamma": 90.56}, "sites": [["C", "2i", 0.0071, 0.2092, 0.4473], ["C", "2i", 0.0151, 0.1041, 0.3592], ["C", "2i", 0.1321, 0.9791, 0.698], ["C", "2i", 0.1423, 0.768, 0.5188], ["C", "2i", 0.2028, 0.3655, 0.9052], ["C", "2i", 0.2156, 0.8722, 0.0431], ["C", "2i", 0.22, 0.5807, 0.7956], ["C", "2i", 0.259, 0.3425, 0.1258], ["C", "2i", 0.2838, 0.9546, 0.6665], ["C", "2i", 0.2901, 0.8513, 0.576], ["C", "2i", 0.2979, 0.2781, 0.0133], ["C", "2i", 0.3082, 0.022, 0.0697], ["C", "2i", 0.339, 0.5277, 0.2808], ["H", "2i", 0.106, 0.617, 0.79], ["H", "2i", 0.122, 0.082, 0.336], ["H", "2i", 0.126, 0.05, 0.75], ["H", "2i", 0.138, 0.874, 0.97], ["H", "2i", 0.143, 0.704, 0.462], ["H", "2i", 0.152, 0.854, 0.104], ["H", "2i", 0.213, 0.519, 0.721], ["H", "2i", 0.236, 0.574, 0.276], ["H", "2i", 0.286, 0.794, 0.058], ["H", "2i", 0.297, 0.662, 0.801], ["H", "2i", 0.362, 0.449, 0.342], ["H", "2i", 0.396, 0.837, 0.554], ["H", "2i", 0.415, 0.284, 0.019], ["H", "2i", 0.429, 0.599, 0.304], ["O", "2i", 0.0692, 0.3229, 0.8372], ["O", "2i", 0.1469, 0.2925, 0.1639], ["O", "2i", 0.2334, 0.1254, 0.9911], ["O", "2i", 0.289, 0.4926, 0.8998], ["O", "2i", 0.3643, 0.4577, 0.1726], ["O", "2i", 0.4174, 0.9278, 0.3333], ["O", "2i", 0.4222, 0.1937, 0.795], ["N", "2i", 0.4415, 0.0639, 0.154], ["S", "2i", 0.4723, 0.0579, 0.743], ["Cl", "2i", 0.1912, 0.3165, 0.5177]]}}, "measured": ["Measured at 213 K: a = 8.051 Å, b = 8.774 Å, c = 11.745 Å, α = 91.89°, β = 105.77° and γ = 90.56° (Nikolaev et al., Organic & biomolecular chemistry, 2005; COD 7150261). The relaxed volume is 5.8% smaller. In the measured cell, the relaxed fractional coordinates put every atom but H within 0.16 Å of its measured place, and every H within 0.32 Å. A measured place of H is often rough, above all where it was found with X-rays, which hardly see H and put it too near the atom that it is bonded to."], "notes_on_the_results": {"notes": ["DFT reaches this structure both by itself and after a learned potential has taken the relaxation's first steps. No distortion of lower symmetry was looked for, except any that an order of spins or orbitals brings, so the crystal may be unstable against one.", "Its volume ends 6% smaller than in the measured structure from which it began. The calculation leaves out thermal and zero-point expansion.", "The strongest bonds, judged by their lengths, form separate C₁₃H₁₄O₇NSCl groups, and the shortest contact between those is H–O at 2.19 Å. Between atoms other than H it is C–O at 2.74 Å.", "No moments survive from a start with parallel spins.", "The band gap is direct, at the zone-boundary point k = (0, 0.5, 0). Here k is in the reciprocal axes of the conventional cell."]}, "run_times": {"relaxation_and_ground_state": ["The learned potential PET-MAD, first guess at the structure, which DFT may not use (74 atoms): 35 s on 4 vCPUs (Intel Xeon).", "r²SCAN+rVV10 single point, 2 runs (74 atoms, 12 k-points, spin-polarised): 22 to 32 s each on 16 vCPUs (Intel Xeon).", "r²SCAN+rVV10 relaxation, 3 runs (74 atoms): from 34 s (12 k-points, 17 steps) to 90 s (12 k-points, 15 steps) on 16 vCPUs, summing to 3.2 min.", "r²SCAN+rVV10 single point with band energies, 2 runs (74 atoms, 12 k-points): 12 s (bands at 24 k-points) and 79 s (bands at 84 k-points) on 16 vCPUs.", "Together these used 92 vCPU-minutes."]}}